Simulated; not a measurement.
{"material": "amorphous Si₇₅Al₁₆Ge₉ oxide", "family": "silicate glasses and oxynitrides", "design": {"base": "Si", "second": "Ge", "second_percent": 9, "third": "Al", "third_percent": 16, "fourth": null, "fourth_percent": 0, "nitrogen": 0}, "nominal_atomic_percent": {"Al": 5.48, "Ge": 3.08, "O": 65.75, "Si": 25.68}, "method": "One cell of this glass, which learned potentials quenched from the melt and DFT then relaxed. One cell's values scatter about the glass's. Springs kept the hot anions from pairing. So fast a quench leaves more disorder than a real glass has, and the composition may really crystallise or unmix. VASP then calculated the cells in r²SCAN+rVV10 at one k-point, without spin. A cell counts as relaxed if no force is over 0.15 eV/Å. A learned potential proposes how the ions follow a strain or a field, and directions in which it slides are pinned. That can leave one cell's modulus a fifth too high. The moduli are Voigt's averages, an upper bound. Neighbours are counted within 1.32 times the cation's usual distance to its three nearest anions, and their means are over the cations. The mean bond length averages each kind of bond's median. The formation energy is from the elements' crystals and molecules, whose runs had their own cutoff and k-meshes, with no correction. The electrons' responses are plain r²SCAN's. The spectrum is of independent electrons on a finer mesh, with the empty bands raised by HSE06's shift. Tauc's line is fitted where α is 30,000 to 200,000 per cm, and no gap is given where it ends well below the cells' lowest transitions. The index is at 633 nm, from ε∞ in a finite field, with that spectrum's dispersion.", "check_against_measurements": {"summary": "Against measurements on dense films and bulk glasses of oxides and oxynitrides, this method's mean error, and its root-mean-square error in a change, were: density 1% low and 5% (45 cases); Young's modulus 18% low and 21% (29 cases); index 1% high and 3% (34 cases); dielectric constant κ 3% low and 37% (76 cases); Tauc gap 13% low and 23% (31 cases, and 1 with no value). Over amorphous materials of all sorts, they were 1% high and 2% for 50 bond lengths, and 1% high and 13% for 53 coordination numbers. No formation energy or thermal conductivity was compared.", "properties": {"density": {"bar": "met", "least_change_taken_as_resolved": "12%"}, "Young's modulus": {"bar": "missed, with an error in a change of 21% (23% among films), against a bar of 11% and 64% for predicting no change", "least_change_taken_as_resolved": "26%"}, "refractive index": {"bar": "missed, with an error in a change of 4.1% among films, against a bar of 3.5% and 19% for predicting no change", "least_change_taken_as_resolved": "7%"}, "dielectric constant κ": {"bar": "missed, with an error in a change of 37% (45% among films), against a bar of 15% and 90% for predicting no change", "least_change_taken_as_resolved": "57%"}, "Tauc gap": {"bar": "missed, with an error in a change of 23%, against a bar of 9% and 39% for predicting no change", "least_change_taken_as_resolved": "26%"}, "mean bond length": {"bar": "missed, with an error in a change of 2.7% among films, against a bar of 2% and 22% for predicting no change", "least_change_taken_as_resolved": "4%"}, "mean coordination number": {"bar": "missed, with an error in a change of 13% (15% among films), against a bar of 10% and 69% for predicting no change", "least_change_taken_as_resolved": "17%"}}}, "atoms_in_the_cell": {"Al": 4, "Ge": 4, "O": 66, "Si": 26}, "density_g_per_cm3": 2.576, "youngs_modulus_gpa": 71.254, "mean_coordination": 4.0, "mean_bond_length_angstrom": 1.651, "formation_energy_ev_per_atom": -2.796, "static_dielectric_constant": 4.491, "refractive_index": 1.519, "tauc_gap_ev": 5.522, "bulk_modulus_gpa": 41.461, "shear_modulus_gpa": 29.357, "electronic_dielectric_constant": 2.28, "hse06_gap_between_levels_at_gamma_ev": 5.86, "failures": [], "structure_from_the_learned_potential": {"cubic_cell_side_angstrom": 11.277, "positions_angstrom": {"Al": [[2.416, 10.73, 10.038], [10.474, 2.341, 3.494], [10.905, 11.232, 8.105], [10.12, 0.248, 1.828]], "Ge": [[1.365, 0.447, 3.357], [6.37, 5.704, 9.4], [5.17, 1.831, 9.117], [0.903, 6.564, 10.814]], "O": [[9.973, 8.816, 10.106], [5.674, 9.034, 8.18], [9.868, 0.639, 3.8], [3.911, 7.685, 9.43], [0.54, 11.176, 1.911], [7.504, 2.281, 5.612], [7.787, 0.08, 6.937], [8.152, 4.112, 1.479], [4.008, 6.411, 3.021], [6.906, 9.48, 5.214], [0.03, 9.569, 7.911], [2.82, 0.868, 10.965], [4.562, 2.807, 10.468], [10.597, 0.687, 6.528], [11.17, 6.852, 0.91], [2.277, 7.362, 4.717], [4.334, 9.027, 4.758], [7.297, 4.242, 9.602], [0.893, 2.109, 3.596], [7.242, 7.204, 9.43], [5.352, 0.522, 10.267], [7.922, 5.455, 3.835], [0.916, 7.667, 9.487], [5.546, 5.619, 7.882], [3.097, 0.424, 3.504], [9.206, 10.678, 0.658], [8.106, 8.859, 7.491], [9.801, 0.073, 9.437], [1.425, 3.1, 8.582], [9.655, 5.732, 5.885], [4.859, 2.179, 5.254], [9.453, 9.893, 5.432], [3.258, 8.393, 7.03], [5.029, 5.598, 10.501], [2.296, 8.239, 2.215], [10.303, 6.196, 3.362], [6.116, 4.469, 5.654], [6.211, 5.785, 1.897], [1.311, 0.52, 8.655], [2.352, 9.337, 11.088], [0.715, 10.684, 4.652], [3.735, 1.856, 7.943], [3.72, 4.155, 6.528], [9.816, 3.707, 4.227], [6.198, 2.071, 7.788], [6.078, 8.185, 3.035], [10.784, 4.355, 1.475], [10.147, 7.205, 7.962], [0.598, 5.276, 7.374], [2.18, 1.948, 6.283], [5.627, 10.868, 3.435], [9.519, 4.739, 8.337], [7.617, 9.797, 9.918], [0.495, 5.033, 10.035], [9.827, 2.057, 1.751], [3.99, 10.198, 1.55], [3.466, 10.278, 8.77], [4.723, 1.362, 1.581], [2.847, 5.327, 8.892], [1.473, 5.74, 2.723], [9.46, 3.237, 10.612], [4.556, 6.571, 5.707], [4.562, 7.834, 0.92], [8.656, 2.356, 8.175], [2.58, 6.339, 0.006], [6.435, 3.377, 3.337]], "Si": [[9.148, 10.21, 10.385], [9.44, 5.254, 4.369], [4.065, 8.871, 8.355], [7.138, 8.721, 8.8], [5.766, 9.377, 4.097], [11.243, 5.779, 2.134], [5.243, 7.059, 2.188], [4.965, 5.238, 6.46], [4.355, 0.094, 2.561], [4.302, 1.364, 0.026], [7.156, 4.691, 2.629], [7.643, 1.662, 7.119], [6.251, 3.052, 4.913], [9.531, 3.466, 0.935], [3.573, 7.85, 5.567], [3.25, 8.859, 1.044], [3.698, 2.564, 6.298], [2.478, 6.931, 3.158], [8.755, 3.636, 9.19], [8.057, 9.89, 6.254], [10.871, 8.355, 8.83], [3.614, 6.234, 10.024], [1.361, 4.715, 8.695], [10.31, 5.745, 7.353], [2.005, 1.779, 7.93], [10.505, 11.1, 5.155]]}}, "structure_relaxed_by_dft": {"cubic_cell_side_angstrom": 11.208, "positions_angstrom": {"Al": [[2.368, 10.725, 10.074], [10.506, 2.336, 3.472], [10.791, 11.185, 8.112], [10.082, 0.21, 1.876]], "Ge": [[1.422, 0.396, 3.36], [6.332, 5.574, 9.297], [5.117, 1.893, 9.088], [0.881, 6.554, 10.712]], "O": [[9.9, 8.744, 10.07], [5.626, 9.041, 8.088], [9.869, 0.645, 3.805], [3.862, 7.636, 9.247], [0.57, 11.041, 1.929], [7.419, 2.451, 5.591], [7.698, 0.14, 6.764], [8.157, 4.045, 1.402], [4.027, 6.378, 3.079], [6.921, 9.32, 5.175], [11.172, 9.535, 7.839], [2.79, 0.921, 10.997], [4.487, 2.877, 10.431], [10.555, 0.723, 6.533], [11.112, 6.85, 0.9], [2.251, 7.335, 4.746], [4.36, 8.906, 4.674], [7.306, 4.18, 9.684], [0.99, 2.077, 3.569], [7.14, 7.109, 9.235], [5.357, 0.615, 10.269], [7.871, 5.343, 3.752], [0.918, 7.657, 9.384], [5.638, 5.091, 7.784], [3.151, 0.326, 3.527], [9.135, 10.57, 0.729], [8.089, 8.889, 7.495], [9.666, 0.056, 9.425], [1.342, 3.068, 8.48], [9.515, 5.733, 5.831], [4.806, 2.131, 5.191], [9.442, 9.834, 5.418], [3.151, 8.673, 6.952], [4.983, 5.584, 10.384], [2.326, 8.218, 2.258], [10.232, 6.189, 3.322], [5.818, 4.559, 5.293], [6.16, 5.678, 1.816], [1.271, 0.503, 8.696], [2.296, 9.285, 11.059], [0.771, 10.605, 4.687], [3.677, 1.868, 7.919], [3.573, 4.087, 6.423], [9.856, 3.7, 4.207], [6.114, 2.083, 7.726], [6.119, 8.083, 2.965], [10.782, 4.333, 1.456], [10.035, 7.156, 7.926], [0.559, 5.252, 7.269], [2.138, 1.807, 6.238], [5.691, 10.763, 3.394], [9.419, 4.692, 8.255], [7.516, 9.669, 9.942], [0.457, 5.027, 9.932], [9.859, 2.021, 1.746], [4.046, 10.14, 1.496], [3.502, 10.32, 8.864], [4.722, 1.4, 1.634], [2.817, 5.278, 8.783], [1.49, 5.723, 2.723], [9.517, 3.154, 10.517], [4.42, 6.636, 6.051], [4.526, 7.747, 0.902], [8.589, 2.31, 8.13], [2.556, 6.318, 11.176], [6.416, 3.253, 3.203]], "Si": [[9.045, 10.113, 10.386], [9.381, 5.222, 4.317], [4.015, 8.932, 8.304], [7.062, 8.671, 8.741], [5.801, 9.261, 4.039], [11.199, 5.768, 2.116], [5.236, 6.97, 2.155], [4.833, 5.155, 6.41], [4.404, 0.076, 2.549], [4.278, 1.437, 0.084], [7.123, 4.588, 2.53], [7.555, 1.709, 7.041], [6.142, 3.068, 4.789], [9.558, 3.41, 0.905], [3.508, 7.896, 5.604], [3.248, 8.81, 1.05], [3.627, 2.491, 6.229], [2.491, 6.903, 3.193], [8.727, 3.578, 9.153], [8.029, 9.846, 6.204], [10.771, 8.313, 8.762], [3.572, 6.21, 9.907], [1.319, 4.684, 8.591], [10.198, 5.713, 7.284], [1.955, 1.73, 7.89], [10.495, 11.041, 5.171]]}}, "run_times": ["melt and quench on the learned potential PET-MAD-S 1.6 (with VASP's single points, to correct its pressure), 6 runs (100 to 102 atoms): 4,518 to 6,684 s each on 4 vCPUs (AMD EPYC, Intel Xeon).", "r²SCAN+rVV10 relaxation in VASP, 6 runs (100 to 102 atoms): 471 to 1,527 s each on 16 vCPUs (AMD EPYC, Intel Xeon).", "r²SCAN response to a field in VASP, 4 runs (100 to 102 atoms): 878 to 2,119 s each on 16 vCPUs (AMD EPYC, Intel Xeon).", "r²SCAN+rVV10 force constants in VASP, 4 runs (100 to 102 atoms): 1,044 to 1,245 s each on 16 vCPUs (AMD EPYC, Intel Xeon).", "r²SCAN+rVV10 elastic constants in VASP, 6 runs (100 to 102 atoms): 1,814 to 2,762 s each on 16 vCPUs (AMD EPYC, Intel Xeon).", "HSE06 levels in VASP, 4 runs (100 to 102 atoms): 152 to 228 s each on 16 vCPUs (AMD EPYC, Intel Xeon).", "r²SCAN optical spectrum in VASP, 4 runs (100 to 102 atoms): 567 to 1,189 s each on 16 vCPUs (AMD EPYC, Intel Xeon).", "r²SCAN response to a field in VASP (again, by damped steps, as the Born charges had missed their sum rule), 3 runs (100 to 102 atoms): 1,461 to 2,928 s each on 16 vCPUs (AMD EPYC, Intel Xeon)."]}